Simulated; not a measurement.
{"material": "amorphous SiO₂/largely crystalline HfO₂ with an oxide layer of 75% Mg and 25% V", "family": "dipole layers between amorphous silica and largely crystalline hafnia", "design": {"dopant": "V", "codopant": "Mg", "share": 75}, "added_cations_1e14_per_cm2": {"Mg": 5.44, "V": 1.81}, "method": "Learned potentials made this structure. NEP89 quenched the two films, and PET-MAD relaxed them, and then, with every mass set to 25 u, melted the middle of the stack at 5000 K, held it at 3200 K for 4.5 ps, cooled it to 1400 K in 9 ps and then to 100 K, and relaxed it. r²SCAN at 500 eV (PAW, Γ point, dipole correction) then relaxed it for up to 12 steps, towards 0.12 eV/Å. Atoms tagged 0 stayed where the potentials put them, and those tagged 2 moved as one body. The undoped stacks' and crystalline oxides' values were calculated beforehand in the DFT code, with the same PAW files. A threshold shift is the vacuum step of a blank, which is the same stack with a layer of HfO₂, less this stack's.", "check_against_measurements": "This method missed its check: for six elements, differences between mean shifts were 0.32 V off, where 0.25 was allowed and predicting no change gives 0.44. That supports a large change's direction, and not its size. The other quantities are unchecked. No measured shift was compared for V.", "limits": "There is no silicon channel, gate metal or fixed charge, and the layer was put at the interface by hand. The potentials have no explicit long-range electrostatics. PET-MAD's energies favour large dipoles more than r²SCAN's do, so it probably exaggerates differences between layers. The slab's free faces can set its gap. The melt's height is fixed by an assumed volume for each oxide, which the added thickness mostly repeats.", "note": "This is one small glass. Its step scatters from glass to glass by 0.6 to 1.2 V, depending on the layer, so only the mean of many is a prediction. A state's shares are as the DFT code divides it among the atoms, and another division would give other shares.", "zero_of_the_shifts": "The blank only adds HfO₂ to HfO₂, which should shift nothing, yet its vacuum step lies 0.26 ± 0.05 V from that of the stack with no layer, for an unknown cause. So the zero of these shifts is unsure by about that much, and those from the blank were mostly more negative than the measured ones.", "threshold_shift_of_all_cells_V": {"mean": -0.298, "standard_error": 0.081, "cells": 127, "mean_from_the_stack_with_no_layer": -0.029}, "r2SCAN": {"vacuum_step_hafnia_less_silica_eV": -2.435, "slab_gap_eV": 1.945, "highest_filled_state_shares": {"O": 0.95, "Si": 0.04, "Hf": 0.0, "Mg": 0.01, "V": 0.0}, "lowest_empty_state_shares": {"O": 0.29, "Si": 0.0, "Hf": 0.05, "Mg": 0.0, "V": 0.66}, "threshold_shift_V": 1.02, "largest_force_left_eV_per_angstrom": 0.095, "dopants": {"Mg": {"effective_coordination_number": 3.59, "oxygen_bond_angstrom": 1.98, "share_of_its_oxygens_on_Si": 0.69, "share_of_its_oxygens_on_Hf": 0.31}, "V": {"effective_coordination_number": 3.78, "oxygen_bond_angstrom": 1.695, "share_of_its_oxygens_on_Si": 0.12, "share_of_its_oxygens_on_Hf": 0.62}}, "Si_O_Si_bridges": 40, "oxygens_on_one_Si": 16, "O_O_bonds": 0}, "structure_from_the_learned_potentials": {"cell_angstrom": [10.5, 10.5, 28.0], "elements": "O O O O O Si Si O Si Si Si O Si Si O O O Si O Si Si O O Si Si Si O O O O O Si O O O O O O O O Si O O O Si O O O O O O O O Si O O O Si Si O Si Si Si O Si O Si O O O O O Hf O O O Hf O Hf O O O O O O O Hf O O O Hf Hf O O O O Hf O O O O O O Hf Hf O Hf O Hf O O Hf O O Hf Hf O O Hf O Hf O Hf O Hf O Hf O O Hf O Hf O O Hf O O O O O O O Hf Hf O Mg O O Mg V Mg O O O Mg O V O O Mg O O Mg", "tags": "1010110000001111001011010011000100110011101000010101110010110100101101102112222212121122122122212121111111122221112221122112111222121212212112111111111111111111111", "positions_angstrom": [[0.05, 6.811, 11.104], [6.463, 9.793, 5.118], [5.071, 6.044, 12.071], [7.145, 3.904, 5.498], [3.87, 3.443, 16.852], [9.347, 0.846, 8.865], [5.062, 9.721, 5.956], [4.737, 3.018, 6.042], [2.286, 0.317, 6.035], [1.471, 7.931, 7.304], [6.609, 5.971, 8.391], [3.157, 4.156, 7.772], [1.471, 6.117, 11.205], [6.751, 3.458, 13.495], [1.379, 8.267, 8.903], [1.494, 4.036, 17.15], [5.326, 6.929, 8.016], [5.747, 4.28, 6.233], [4.221, 8.066, 13.501], [3.699, 2.698, 7.231], [1.192, 9.676, 9.723], [4.025, 0.828, 10.987], [3.79, 0.089, 5.399], [2.399, 2.915, 16.386], [8.681, 3.822, 6.066], [6.807, 9.943, 8.385], [10.12, 10.094, 9.551], [2.614, 7.087, 11.9], [4.597, 8.189, 5.846], [6.177, 4.528, 7.784], [0.676, 4.201, 8.41], [3.401, 1.439, 9.635], [8.748, 3.639, 7.686], [8.982, 10.395, 5.178], [9.216, 4.582, 10.254], [6.618, 5.678, 9.972], [1.889, 9.407, 6.747], [8.011, 6.479, 7.67], [9.795, 2.189, 9.602], [7.712, 0.733, 8.838], [2.145, 4.156, 9.045], [4.516, 2.015, 8.45], [2.908, 0.482, 13.543], [9.978, 0.842, 7.395], [9.97, 1.032, 5.779], [5.452, 10.163, 7.495], [8.366, 7.775, 5.355], [2.509, 2.808, 9.92], [2.732, 6.909, 7.052], [1.312, 9.436, 11.324], [0.962, 0.732, 5.171], [5.452, 9.618, 15.226], [2.305, 0.263, 9.208], [3.803, 6.585, 12.908], [9.45, 2.54, 5.419], [2.49, 1.681, 6.909], [7.372, 7.363, 11.656], [7.912, 9.303, 5.696], [7.17, 8.967, 11.398], [6.619, 9.183, 9.855], [9.066, 6.73, 6.41], [6.588, 5.932, 11.553], [4.341, 6.862, 6.707], [4.889, 5.607, 5.802], [5.674, 8.686, 13.957], [9.337, 5.275, 5.728], [9.698, 3.732, 9.03], [8.561, 9.668, 11.846], [0.046, 7.358, 6.74], [2.284, 5.472, 9.964], [6.818, 3.706, 15.142], [7.828, 9.237, 7.33], [9.758, 9.633, 21.342], [1.85, 6.0, 18.681], [3.22, 5.553, 13.956], [0.37, 0.884, 21.063], [7.089, 7.883, 22.433], [5.938, 2.633, 22.873], [4.498, 2.631, 21.353], [3.13, 9.625, 22.815], [4.909, 0.886, 17.265], [0.686, 6.134, 22.879], [1.872, 2.466, 19.163], [5.938, 6.137, 22.873], [9.295, 4.211, 17.014], [9.572, 2.572, 19.268], [7.09, 4.384, 22.439], [3.128, 6.128, 22.827], [4.408, 9.692, 19.211], [0.371, 4.382, 21.066], [9.755, 2.634, 21.345], [2.207, 8.119, 18.748], [3.093, 0.882, 20.868], [5.618, 4.381, 21.057], [3.129, 2.624, 22.832], [7.048, 6.757, 18.982], [9.756, 6.134, 21.341], [4.377, 2.722, 19.266], [0.686, 2.631, 22.882], [8.504, 9.48, 14.85], [7.388, 1.444, 16.252], [0.902, 6.21, 15.555], [7.195, 9.384, 17.914], [5.923, 2.699, 16.824], [9.008, 2.676, 15.26], [2.076, 1.376, 16.866], [8.046, 0.738, 18.099], [5.62, 7.88, 21.047], [4.501, 6.13, 21.352], [3.096, 7.869, 20.867], [8.377, 2.637, 22.811], [0.231, 5.827, 17.319], [3.289, 8.493, 17.209], [4.399, 5.854, 19.116], [1.838, 7.879, 22.452], [1.836, 4.378, 22.458], [8.346, 4.383, 20.854], [7.34, 4.798, 12.532], [1.328, 4.825, 14.251], [8.346, 0.888, 20.853], [7.087, 0.884, 22.436], [9.429, 5.963, 19.1], [3.464, 0.956, 18.745], [8.377, 9.634, 22.803], [2.902, 4.226, 18.813], [0.313, 7.868, 18.028], [8.766, 8.009, 18.523], [3.093, 4.371, 20.874], [0.687, 9.631, 22.88], [4.503, 9.63, 21.345], [9.886, 4.143, 14.192], [1.838, 0.879, 22.454], [6.771, 7.52, 14.322], [0.374, 7.884, 21.058], [8.31, 4.128, 18.732], [5.938, 9.633, 22.866], [8.378, 6.137, 22.805], [9.499, 9.926, 19.106], [8.348, 7.881, 20.851], [7.051, 2.426, 18.556], [6.482, 4.582, 17.642], [5.616, 0.883, 21.051], [0.478, 1.136, 18.596], [5.149, 9.286, 17.162], [8.798, 7.216, 16.588], [1.486, 1.004, 14.627], [10.102, 1.26, 14.401], [5.535, 7.208, 16.878], [3.059, 9.691, 12.157], [5.811, 6.126, 18.101], [4.043, 1.761, 12.693], [1.094, 4.904, 12.267], [5.316, 3.06, 13.014], [9.724, 1.238, 17.07], [10.127, 8.446, 11.934], [1.762, 10.128, 18.916], [8.455, 7.843, 14.894], [2.067, 2.974, 14.816], [9.499, 7.368, 13.682], [9.508, 5.008, 12.087], [7.903, 2.282, 13.447], [6.104, 9.487, 12.565], [8.621, 0.43, 13.385]]}, "structure_after_r2SCAN": {"cell_angstrom": [10.5, 10.5, 28.0], "elements": "O O O O O Si Si O Si Si Si O Si Si O O O Si O Si Si O O Si Si Si O O O O O Si O O O O O O O O Si O O O Si O O O O O O O O Si O O O Si Si O Si Si Si O Si O Si O O O O O Hf O O O Hf O Hf O O O O O O O Hf O O O Hf Hf O O O O Hf O O O O O O Hf Hf O Hf O Hf O O Hf O O Hf Hf O O Hf O Hf O Hf O Hf O Hf O O Hf O Hf O O Hf O O O O O O O Hf Hf O Mg O O Mg V Mg O O O Mg O V O O Mg O O Mg", "tags": "1010110000001111001011010011000100110011101000010101110010110100101101102112222212121122122122212121111111122221112221122112111222121212212112111111111111111111111", "positions_angstrom": [[0.147, 6.971, 11.119], [6.463, 9.793, 5.118], [5.279, 6.514, 12.118], [7.145, 3.904, 5.498], [4.13, 4.349, 16.612], [9.361, 0.842, 8.865], [5.062, 9.721, 5.956], [4.737, 3.018, 6.042], [2.286, 0.317, 6.035], [1.471, 7.931, 7.304], [6.609, 5.971, 8.391], [3.157, 4.156, 7.772], [1.62, 6.334, 11.12], [6.85, 3.876, 13.316], [1.438, 8.297, 8.91], [1.786, 5.018, 16.658], [5.326, 6.929, 8.016], [5.747, 4.28, 6.233], [4.253, 8.56, 13.408], [3.699, 2.698, 7.231], [1.269, 9.734, 9.686], [4.074, 0.96, 10.977], [3.79, 0.089, 5.399], [2.692, 3.767, 16.117], [8.681, 3.822, 6.066], [6.807, 9.943, 8.385], [10.174, 10.085, 9.513], [2.796, 7.324, 11.72], [4.597, 8.189, 5.846], [6.177, 4.528, 7.784], [0.676, 4.201, 8.41], [3.416, 1.516, 9.631], [8.748, 3.639, 7.686], [8.982, 10.395, 5.178], [9.27, 4.623, 10.233], [6.676, 5.852, 9.98], [1.889, 9.407, 6.747], [8.011, 6.479, 7.67], [9.797, 2.191, 9.611], [7.731, 0.724, 8.849], [2.149, 4.213, 9.035], [4.516, 2.015, 8.45], [3.027, 0.895, 13.491], [9.978, 0.842, 7.395], [9.97, 1.032, 5.779], [5.452, 10.163, 7.495], [8.366, 7.775, 5.355], [2.529, 2.889, 9.943], [2.732, 6.909, 7.052], [1.375, 9.598, 11.299], [0.962, 0.732, 5.171], [5.554, 10.349, 14.955], [2.357, 0.328, 9.178], [3.939, 7.028, 12.843], [9.45, 2.54, 5.419], [2.49, 1.681, 6.909], [7.595, 7.677, 11.58], [7.912, 9.303, 5.696], [7.231, 9.256, 11.307], [6.558, 9.226, 9.818], [9.066, 6.73, 6.41], [6.742, 6.288, 11.508], [4.341, 6.862, 6.707], [4.889, 5.607, 5.802], [5.712, 9.23, 13.83], [9.337, 5.275, 5.728], [9.709, 3.733, 9.02], [8.595, 10.052, 11.633], [0.046, 7.358, 6.74], [2.308, 5.59, 9.861], [6.891, 4.306, 14.904], [7.828, 9.237, 7.33], [10.17, 10.745, 21.053], [2.209, 7.024, 18.306], [3.38, 6.077, 13.974], [0.783, 1.995, 20.774], [7.502, 8.995, 22.144], [6.35, 3.745, 22.583], [4.911, 3.743, 21.064], [3.542, 10.737, 22.526], [5.144, 1.872, 16.922], [1.098, 7.246, 22.589], [2.224, 3.589, 18.885], [6.351, 7.248, 22.583], [9.612, 5.393, 16.878], [9.933, 3.629, 18.99], [7.502, 5.496, 22.149], [3.541, 7.24, 22.537], [4.862, 10.838, 18.964], [0.784, 5.494, 20.777], [10.168, 3.746, 21.056], [2.501, 9.16, 18.5], [3.505, 1.994, 20.578], [6.031, 5.493, 20.768], [3.542, 3.736, 22.542], [7.527, 7.477, 18.824], [10.169, 7.246, 21.052], [4.776, 3.783, 18.952], [1.099, 3.743, 22.593], [8.432, 10.239, 14.65], [7.652, 2.272, 16.254], [1.0, 7.11, 15.148], [7.564, 10.438, 17.858], [6.189, 3.638, 16.69], [9.213, 3.104, 15.011], [2.366, 2.283, 16.754], [8.412, 1.817, 18.096], [6.032, 8.992, 20.758], [4.913, 7.241, 21.063], [3.508, 8.981, 20.578], [8.789, 3.749, 22.521], [0.516, 6.893, 16.996], [3.701, 9.502, 17.065], [4.761, 6.927, 18.836], [2.25, 8.991, 22.163], [2.249, 5.49, 22.169], [8.758, 5.495, 20.564], [7.515, 5.165, 12.433], [1.452, 5.448, 14.2], [8.758, 1.999, 20.564], [7.499, 1.996, 22.147], [9.914, 7.11, 18.915], [3.81, 2.004, 18.484], [8.79, 10.746, 22.514], [3.237, 5.281, 18.483], [0.659, 8.979, 17.682], [9.152, 9.052, 18.32], [3.506, 5.483, 20.585], [1.1, 10.743, 22.59], [4.915, 10.742, 21.055], [10.031, 4.667, 14.085], [2.251, 1.991, 22.165], [6.838, 8.118, 14.257], [0.786, 8.996, 20.769], [8.575, 5.302, 18.476], [6.351, 10.745, 22.577], [8.79, 7.249, 22.516], [9.929, 10.995, 18.896], [8.76, 8.993, 20.562], [7.41, 3.551, 18.396], [6.747, 5.614, 17.25], [6.029, 1.995, 20.762], [0.842, 2.189, 18.353], [5.536, 10.331, 16.943], [9.058, 8.161, 16.458], [1.669, 1.631, 14.484], [10.284, 1.741, 14.123], [6.07, 8.322, 16.758], [3.07, 10.037, 12.168], [6.201, 7.119, 17.875], [4.19, 2.08, 12.568], [1.336, 5.158, 12.235], [5.446, 3.435, 12.79], [10.054, 2.221, 16.836], [10.108, 8.704, 11.72], [2.139, 11.164, 18.766], [8.508, 8.606, 14.773], [2.306, 3.562, 14.58], [9.544, 8.121, 13.595], [9.692, 5.208, 11.978], [8.009, 2.703, 13.322], [6.152, 9.852, 12.379], [8.812, 0.918, 13.04]]}, "run_times": ["melt and quench of 2 cells with the learned potential PET-MAD, 64 runs (163 atoms): 3,228 to 6,364 s each on 4 vCPUs (AMD EPYC, Intel Xeon).", "r²SCAN relaxation, 128 runs (163 atoms): 107 to 753 s each on 16 vCPUs (AMD EPYC, Intel Xeon).", "HSE06 single point, 4 runs (163 atoms): 547 to 902 s each on 16 vCPUs (AMD EPYC, Intel Xeon)."]}